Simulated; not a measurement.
{"formula": "IrS2", "space_group": "Pnma", "property": "the paramagnet's gap, local moments and mass enhancement, from its d electrons' repulsion", "method": {"name": "DFT+DMFT, starting from the crystal as relaxed in r²SCAN", "program": "w2dynamics 1.1.5; Quantum ESPRESSO 7.5; TRIQS 4.0.2", "settings": {"double_counting": "fixed", "bands": "pbesol", "kelvin": 600, "anion_u": true}, "run_in": "PBEsol+DMFT at 600 K with a fixed double counting", "by_quantity": ["band gap: PBEsol+DMFT at 600 K with a fixed double counting, paramagnetic"], "in_general": "Dynamical mean-field theory solves open d shells' density–density repulsion by quantum Monte Carlo, without magnetic order, spin–orbit coupling or correlations between atoms. It starts from DFT, with a fixed U lowering anions' p levels. U is from linear response (±0.5 eV), and J 70% of the atom's. Gaps are mostly within 1 eV of measurement (Fe₂O₃'s is nearly doubled), γ within about threefold. Some Mott insulators stay metallic. This calculation starts from PBEsol's bands. In our tests its gaps on r²SCAN's and PBEsol's bands differed by up to about 0.8 eV, either way. On r²SCAN's its γ was lower in 9 of 10 metals, typically by 15%, and so further below measurement in 8. On r²SCAN's bands over a third of the high-spin oxides of Mn, Fe and Co didn't settle, and so got no values. On PBEsol's, the fluoride MnF₂'s gap is 2 to 4 eV too narrow. Quantum ESPRESSO gives the bands and U. TRIQS gives the orbitals and lattice sums, and w2dynamics the Monte Carlo, which TRIQS repeats. Our own scripts run the loop, fit the self-energy, and derive gaps, masses and γ.", "caveats": ["A broad band may give none, though it holds many states. The gap is found from a self-energy that is continued from imaginary frequencies, so gaps that differ by under about 0.4 eV may differ only by noise.", "Hund's coupling, the double counting and the use of a U on anions were chosen here to suit measured gaps, masses and heat capacities, perhaps including this crystal's."]}, "structure": {"cell": {"a": 19.947, "b": 3.58, "c": 5.655}, "sites": [["Ir", "4c", 0.0773, 0.25, 0.0733], ["Ir", "4c", 0.3039, 0.25, 0.0588], ["S", "4c", 0.1236, 0.25, 0.4531], ["S", "4c", 0.2633, 0.25, 0.6793], ["S", "4c", 0.3591, 0.25, 0.4366], ["S", "4c", 0.4914, 0.25, 0.7232]], "relaxed_in": "r²SCAN", "starting_structure": "a measured one from the Crystallography Open Database"}, "values": {"paramagnet's_state_by_DMFT_(insulator_semimetal_bad_metal_damped_metal_or_Fermi_liquid)": "insulator", "paramagnet's_gap_by_DMFT_in_eV": 0.9, "magnetic_ions'_share_of_the_states_at_the_poorer_edge_of_the_gap_by_DMFT_taken_as_0_if_there_is_no_gap_or_a_wide_band_sets_it_in_%": 0, "mass_enhancement_by_DMFT": null, "electronic_heat_capacity_coefficient_γ_by_DMFT_per_formula_unit_in_mJ/(mol_K²)": null, "paramagnet's_largest_lasting_local_moment_along_one_axis_by_DMFT_in_μB": 0.0, "largest_instantaneous_local_moment_along_one_axis_by_DMFT_in_μB": 1.25}, "notes_on_the_results": {"notes": ["DFT+DMFT of the paramagnet at 600 K, by w2dynamics and TRIQS on Quantum ESPRESSO's PBEsol bands without spin. The p levels are lowered by a fixed U, from linear response in other compounds: 3 eV on S. The d shells have U from linear response and J at 70% of the free atom's: 4.4 and 0.60 eV for Ir1; 4.6 and 0.60 eV for Ir2. Spin–orbit coupling is left out, though in Ir it can decide the state. The double counting is fixed at the bands' own d counts, which holds the shells near those, in place of the density's feedback.", "The paramagnet is an insulator, with a gap of 0.9 eV, where the bands have a gap of 0.8 eV. In their nearest 0.5 eV, the main bodies of states are 25% Ir1 d and 11% Ir2 d on the filled side and 16% Ir1 d and 20% Ir2 d on the empty one.", "Ir1's d shell holds 7.72 electrons with its share of the bonds (7.68 in the bands), and that number fluctuates by ±0.92. Electrons in each orbital: t₂g 1.83; t₂g 1.84; t₂g 1.92; eg 1.03; eg 1.10.", "Ir1's moment is 1.25 μB at any instant, as a root mean square along one axis, and 0.02 μB of that lasts rather than being screened. Its d states peak at about −5.6, −2.2 and +1.9 eV from the middle of the gap.", "Ir2's d shell holds 7.78 electrons with its share of the bonds (7.75 in the bands), and that number fluctuates by ±0.91. Electrons in each orbital, lowest level first (x lies along a, and z at right angles to a and b): t₂g 1.84; t₂g 1.86; t₂g (dx²−y²) 1.92; eg 1.07; eg 1.11.", "Ir2's moment is 1.24 μB at any instant, as a root mean square along one axis, and 0.03 μB of that lasts rather than being screened. Its d states peak at about −6.3, −2.8 and +1.4 eV from the middle of the gap. Peaks that lie over 1 eV away are rough, and may merge. A broad band may give none, though it holds many states. The gap is found from a self-energy that is continued from imaginary frequencies, so gaps that differ by under about 0.4 eV may differ only by noise."]}, "run_times": {"this_calculation": ["Quantum ESPRESSO, DFPT@PBEsol linear-response Hubbard U with its ground state (24 atoms, 2 perturbed atoms, coarse k- and q-meshes): 41 min on 16 vCPUs (AMD EPYC)."]}}